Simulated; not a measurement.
{"formula": "Tl2PbMnCl8", "space_group": "P2/m", "property": "band gap", "method": {"name": "HSE06, without phonons or spin–orbit coupling", "program": "dft", "known_error": "In our tests on 44 magnetic insulators of 3d metals, HSE06 missed the measured gap, mostly an edge of absorption, by 0.7 eV on average, and was usually too wide."}, "notes": ["Whether the gap is direct is judged in the zone of the magnetic cell, which is twice as large as the crystal's primitive cell and folds its bands.", "Spin–orbit coupling, which is left out, may narrow or close this gap.", "In our tests on 186 insulators with lead, it took 0.3 eV off the gap in the median, and up to 1.4.", "HSE06 can hold up moments and open a false gap in a compound that is really a metal, as many with one d electron or a mixed valence are.", "HSE06 with spin–orbit coupling isn't set up here for magnets.", "The remaining notes are on the crystal's structure and ground state.", "r²SCAN+U+rVV10 can choose the wrong magnetic order, or give one to a crystal that really has none."], "caution": "The crystal's structure or ground state is in some doubt; see the notes after the results.", "values": {"band_gap_eV": 0.37, "gap_type": "indirect", "least_direct_gap_eV": 0.53, "band_gap_with_spin_orbit_eV": null, "sizes_of_the_largest_moments_within_atomic_spheres_μB": {"Mn": 4.4, "Tl": 0.27, "Cl": 0.14}}, "structure": {"cell": {"a": 6.207, "b": 8.349, "c": 6.505, "beta": 89.84}, "sites": [["Tl", "2i", 0, 0.2678, 0], ["Pb", "1g", 0.5, 0, 0.5], ["Mn", "1h", 0.5, 0.5, 0.5], ["Cl", "2m", 0.2304, 0, 0.1443], ["Cl", "2n", 0.2734, 0.5, 0.1834], ["Cl", "4o", 0.267, 0.2801, 0.6444]], "relaxed_in": "r²SCAN+U+rVV10 (U = 1.7 eV on Mn)", "starting_structure": "a calculated one from the Alexandria database"}, "ground_state": {"method": "r²SCAN+U+rVV10", "program": "dft", "energy_above_hull_meV_per_atom": 121, "band_gap_eV": 0.0, "band_gap_with_spin_orbit_eV": 0.0, "magnetic_order": "antiferromagnetic"}, "notes_on_the_results": {"notes": ["The remaining notes are on the crystal's structure and ground state.", "The crystal's relaxation moved far from the starting structure.", "The crystal comes out as a metal with its U, which suits insulators: a U favours moments, and an order of charges or orbitals that would open a gap can be missed."]}, "run_times": {"this_property": ["HSE06 single point with band energies, 3 runs (24 atoms, 18 k-points, spin-polarised): from 31 s to 39 s (both of those: bands at 8 k-points) on 32 vCPUs (AMD EPYC), summing to 1.7 min.", "PBEsol+U single point, 2 runs (24 atoms, 6 k-points, spin-polarised): 6 to 7 s each on 4 vCPUs (AMD EPYC).", "PBEsol+U search for the lowest filling of the orbitals (24 atoms, 6 k-points, spin-polarised, light settings): 7 s on 4 vCPUs (AMD EPYC).", "Together these used 56 vCPU-minutes."]}}